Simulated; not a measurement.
{"formula": "Ge5Te6", "space_group": "C2/m", "property": "band gap", "method": {"name": "HSE06, without phonons or spin–orbit coupling", "program": "dft", "known_error": "In our tests HSE06 closed several narrow gaps, of up to 0.3 eV, and an optical one of 0.75 eV. A zero can also be false where the real crystal has a lower symmetry."}, "notes": ["The calculation keeps the crystal's symmetry, so it could miss a gap that needs orbitals or charges to order, or atoms to pair."], "values": {"band_gap_eV": 0.0, "band_gap_with_spin_orbit_eV": null}, "structure": {"cell": {"a": 7.098, "b": 12.471, "c": 7.109, "beta": 109.92}, "sites": [["Ge", "2a", 0, 0, 0], ["Ge", "4g", 0, 0.3165, 0], ["Ge", "4h", 0, 0.1579, 0.5], ["Te", "4i", 0.2521, 0, 0.7526], ["Te", "8j", 0.2445, 0.3352, 0.7449]], "relaxed_in": "r²SCAN+rVV10", "starting_structure": "a calculated one from the Alexandria database"}, "ground_state": {"method": "r²SCAN+rVV10", "program": "dft", "energy_above_hull_meV_per_atom": 53, "band_gap_eV": 0.0, "band_gap_with_spin_orbit_eV": 0.0, "magnetic_order": "none"}, "notes_on_the_results": {"notes": ["HSE06 with spin–orbit coupling wasn't run, since so plain a metal would have no gap with it either."]}, "run_times": {"this_property": ["HSE06 single point with band energies (11 atoms, 4×4×4 k-mesh, bands at 11 k-points): 41 s on 16 vCPUs (AMD EPYC)."]}}